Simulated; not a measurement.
{"formula": "KTaBr6", "space_group": "F-43m", "property": "effective masses", "method": {"name": "r²SCAN+rVV10 without spin–orbit coupling or phonons, as the bare bands' conductivity masses, averaged over each edge's carriers at 300 K", "program": "The DFT code and BoltzTraP2 26.3.1", "known_error": "In our tests against HSE06 with spin–orbit coupling, r²SCAN's mean masses were 8% off for the electrons of 12 semiconductors and 13% off for the holes of nine, which were mostly too light."}, "notes": ["The distance to the next band is the least at one k-point, among the states within 0.1 eV of the edge.", "Spin–orbit coupling on its heavy atoms can change the masses markedly.", "Spin–orbit coupling splits a degenerate valence top, and in our tests on nine cubic crystals made the holes' density-of-states mass 1.8 times lighter.", "The remaining notes are on the crystal's structure and ground state.", "The gap of a halide in r²SCAN+rVV10 is typically 25 to 35% too narrow, by our tests.", "With spin–orbit coupling a gap in r²SCAN+rVV10 is usually too narrow, so it needn't be nearer the real one than the gap without."], "caution": "Some of these results are doubtful; see the notes after them.", "values": {"electron_mass_mₑ": 1.4, "electron_density_of_states_mass_mₑ": 6.3, "effective_density_of_conduction_states_at_300_K_per_cm3": 3.9e+20, "conduction_bottom_at": "X", "distance_to_the_next_conduction_band_eV": 0.0, "hole_mass_mₑ": 1.5, "hole_density_of_states_mass_mₑ": 6.6, "effective_density_of_valence_states_at_300_K_per_cm3": 4.2e+20, "valence_top_at": "Γ", "distance_to_the_next_valence_band_eV": 0.0}, "structure": {"cell": {"a": 10.346}, "sites": [["K", "4a", 0, 0, 0], ["Ta", "4c", 0.25, 0.25, 0.25], ["Br", "24g", 0.0068, 0.25, 0.25]], "relaxed_in": "r²SCAN+rVV10", "starting_structure": "a calculated one, made by putting other elements into a structure from the Materials Project or the Crystallography Open Database and relaxing it with the learned potential PET-OMat"}, "ground_state": {"method": "r²SCAN+rVV10", "program": "dft", "energy_above_hull_meV_per_atom": 26, "magnetic_order": "none"}, "notes_on_the_results": {"notes": ["Three bands meet at the valence top, to within 5 meV.", "With spin–orbit coupling the conduction bottom is at Γ, so the electrons' masses may differ from these.", "The remaining notes are on the crystal's structure and ground state.", "The crystal's relaxation began in space group R3m with 8 atoms in the primitive cell, and ended within 0.03 Å of the higher symmetry of space group F-43m.", "The crystal lies 26 meV per atom above another structure of this formula, one built by analogy with a form of KTaCl₆, in space group C2/c."]}, "run_times": {"this_property": ["r²SCAN+rVV10 single point with band energies, 2 runs (8 atoms, 50 k-points): 6 s (bands at 1 k-point) and 10 s (bands at 32 k-points) on 4 vCPUs (AMD EPYC).", "r²SCAN+rVV10 single point with band energies, 4 runs (8 atoms, 50 k-points): from 10 s (bands at 256 k-points) to 19 s (bands at 320 k-points) on 16 vCPUs, summing to 54 s.", "BoltzTraP2, band interpolation and Boltzmann transport (8 atoms, 9 bands, 445 irreducible k-points): 5 s on 4 vCPUs (AMD EPYC).", "Together these used 16 vCPU-minutes."]}}